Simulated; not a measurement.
{"formula": "Mg3NiO4", "space_group": "Pm-3m", "property": "dielectric response", "method": {"name": "PBEsol+U (U = 6.2 eV on Ni) perturbation theory, at 0 K, in its magnetic order", "program": "dft", "known_error": "In our tests of PBEsol on magnetic insulators, nearly all with a U, the electronic permittivity was typically 17% above the measured one (17 crystals, whose mean errors ran from 5 to 40%), and the static one typically 15% off, mostly too high, and at worst by about 43% (19, many measured at room temperature)."}, "notes": ["The indices and the reflectance, at normal incidence, hold well below the gap and above the vibrations, and the polarisability is by Clausius and Mossotti's relation.", "Tensors have x along a and y in the plane of a and b, and a Born tensor is that of the atom at its site's listed position, with a row for each direction of the field. An element's sites are numbered in the structure's order.", "The listed frequencies are harmonic, at Γ and transverse, with each degenerate set given once. Stability away from Γ wasn't calculated.", "The remaining notes are on the crystal's structure and ground state.", "In our tests on oxides of divalent Mn or Ni, the gap in r²SCAN with a U was mostly too narrow, by up to 1.8 eV.", "r²SCAN+U can choose the wrong magnetic order, or give one to a crystal that really has none."], "values": {"static_permittivity": 10.6, "electronic_permittivity": 3.93, "ionic_permittivity": 6.72, "refractive_index": 1.98, "principal_refractive_indices": [1.982, 1.982, 1.982], "birefringence": 0.0, "reflectance_below_the_gap": 0.108, "electronic_polarisability_Å3_per_formula_unit": 8.74, "static_permittivity_tensor": [[10.6, 0, 0], [0, 10.6, 0], [0, 0, 10.6]], "electronic_permittivity_tensor": [[3.93, 0, 0], [0, 3.93, 0], [0, 0, 3.93]], "born_charges_e": [{"site": "Mg", "mean": 2.0, "tensor": [[1.98, 0, 0], [0, 2.01, 0], [0, 0, 2.01]]}, {"site": "Ni", "mean": 2.03}, {"site": "O1", "mean": -1.95}, {"site": "O2", "mean": -2.02, "tensor": [[-2.56, 0, 0], [0, -1.76, 0], [0, 0, -1.76]]}], "infrared_active_frequencies_cm-1": [218, 381, 407, 430, 521], "permittivity_that_each_adds": [0.0, 2.72, 3.97, 0.03, 0.01], "other_optical_frequencies_cm-1": [269, 451], "highest_polar_longitudinal_frequency_cm-1": 655}, "structure": {"cell": {"a": 4.201}, "sites": [["Mg", "3c", 0, 0.5, 0.5], ["Ni", "1a", 0, 0, 0], ["O", "1b", 0.5, 0.5, 0.5], ["O", "3d", 0.5, 0, 0]], "relaxed_in": "r²SCAN+U (U = 2.4 eV on Ni)", "starting_structure": "a calculated one from the Materials Project"}, "ground_state": {"method": "r²SCAN+U", "program": "dft", "energy_above_hull_meV_per_atom": 0, "magnetic_order": "antiferromagnetic"}, "notes_on_the_results": {"notes": ["Perturbation theory here doesn't take r²SCAN+U with spin, so the crystal was relaxed again in PBEsol+U, with a U of 6.2 eV on Ni. These results are for that crystal, and the structure that is given is the one from which it began. The new cell is the same size, and its gap on the k-mesh is 3.64 eV.", "Of the 6.72 that the ions add to the mean permittivity, 3.97 comes from the vibration at 407 cm⁻¹ (kinetic energy 63% Mg and 37% O) and 2.72 from that at 381 cm⁻¹ (52% Mg, 36% O and 12% Ni). The polar vibrations' mean frequency, weighted by what each adds and taken over inverse squares, is 396 cm⁻¹.", "The lowest optical vibration's kinetic energy is 55% Ni, 30% Mg and 15% O, and the highest one's 99% O.", "The structure's symmetry forbids piezoelectricity."]}, "run_times": {"this_property": ["PBEsol+U single point, 2 runs (16 atoms, spin-polarised): 11 s (4×4×4 k-mesh) and 18 s (7×7×7 k-mesh) on 4 vCPUs.", "PBEsol+U relaxation (16 atoms, 4×4×4 k-mesh, spin-polarised, 4 steps): 25 s on 4 vCPUs (AMD EPYC).", "PBEsol+U single point with band energies, 3 runs (16 atoms, 7×7×7 k-mesh, spin-polarised): from 19 s (bands at 34 k-points) to 21 s (bands at 17 k-points) on 4 vCPUs, summing to 59 s.", "PBEsol+U DFPT Γ-point phonons, permittivity and Born charges with their ground state (16 atoms, 4×4×4 k-mesh, 6×6×6 k-mesh for the field's response in a reduced basis, spin-polarised): 59 s on 16 vCPUs (AMD EPYC).", "Together these used 23 vCPU-minutes."]}}